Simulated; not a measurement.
{"formula": "KNa3Pa2S6", "space_group": "C2/m", "property": "band gap", "method": {"name": "HSE06, without phonons or spin–orbit coupling", "program": "dft", "known_error": "We have no test on such magnets, and in our tests on four magnetic dioxides of actinides HSE06 missed the measured gap by 0.3 eV on average."}, "notes": ["Whether the gap is direct is judged in the zone of the magnetic cell, which is twice as large as the crystal's primitive cell and folds its bands.", "Spin–orbit coupling, which is left out, splits a partly filled f shell, and may change this gap markedly.", "The remaining notes are on the crystal's structure and ground state.", "Few compounds of Pa have been made, so a missing competing phase is likelier than usual.", "A partly filled 5f shell has several states in r²SCAN, and a calculation can end in one that is up to 0.1 eV per atom above the lowest, with another gap and another ranking of the magnetic orders.", "r²SCAN puts the filled 5f levels of protactinium too high and the empty ones too low, so the real gap may be much wider than r²SCAN's.", "r²SCAN can choose the wrong magnetic order, or give one to a crystal that really has none."], "caution": "The crystal's structure or ground state is in some doubt; see the notes after the results.", "structure": {"cell": {"a": 17.642, "b": 4.129, "c": 8.397, "beta": 101.39}, "sites": [["K", "2a", 0, 0, 0], ["Na", "2c", 0, 0, 0.5], ["Na", "4i", 0.3434, 0, 0.1694], ["Pa", "4i", 0.3372, 0, 0.6706], ["S", "4i", 0.1733, 0, 0.5643], ["S", "4i", 0.1779, 0, 0.1198], ["S", "4i", 0.4868, 0, 0.7246]], "relaxed_in": "r²SCAN", "starting_structure": "a calculated one from the Alexandria database"}, "values": {"band_gap_eV": 2.04, "gap_type": "indirect, but nearly direct", "least_direct_gap_eV": 2.06, "band_gap_with_spin_orbit_eV": null}, "ground_state": {"method": "r²SCAN", "program": "dft", "energy_above_hull_meV_per_atom": 67, "band_gap_eV": 0.64, "band_gap_with_spin_orbit_eV": 0.5, "magnetic_order": "antiferromagnetic"}, "notes_on_the_results": {"notes": ["HSE06 with spin–orbit coupling isn't set up here for magnets. The change that the coupling makes in r²SCAN would leave a gap of 1.89 eV, but what it does to this partly filled shell there needn't hold in HSE06.", "The remaining notes are on the crystal's structure and ground state.", "The ground state's moments on protactinium are the spins alone, without the orbital moments that spin–orbit coupling brings. The real moments on protactinium, and their order, may be quite different, or they may vanish."]}, "run_times": {"this_property": ["HSE06 single point with band energies, 2 runs (24 atoms, 18 k-points, bands at 6 k-points, spin-polarised): 15 min each on 32 vCPUs (Intel Xeon).", "PBEsol+U single point, 2 runs (24 atoms, 6 k-points, spin-polarised): 17 s to 5.7 min each on 4 vCPUs (Intel Xeon).", "PBEsol+U search for the lowest filling of the orbitals (24 atoms, 6 k-points, spin-polarised, light settings): 3.0 min on 4 vCPUs (Intel Xeon).", "Together these used 16 vCPU-hours."]}}